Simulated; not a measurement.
{"formula": "AgAlO2", "space_group": "R-3m", "property": "barrier to an ion's migration", "of": {"ion": "Ag", "charge": 1, "mechanism": "interstitial", "path": "the easiest that leads in all three directions"}, "method": {"name": "r²SCAN in a supercell, on paths from nudged elastic bands in the learned potential PET-MAD", "program": "The DFT code, with UPET 0.3.1 and ASE 3.30 for the paths", "known_error": "For insulators' own interstitials we have compared only four barriers with measurements, and plain r²SCAN was 0.2 to 0.4 eV too low for F in three fluorites, and 0.06 for Ag in AgBr; the highest of those barriers is about 1.0 eV."}, "notes": ["The barrier is the least energy, above the lowest form of one isolated interstitial, at which the hops that were found join into one network in three directions. The energy to make the interstitial, its binding to other defects, and zero-point motion are left out.", "The supercell has 64 atoms and repeats every 9.0 Å, with the crystal's lattice held. The interstitial is made by adding Ag⁺, against a uniform background charge, so no polaron goes with it.", "The potential's own values, the hops' lengths and the size corrections come from structures that the learned potential PET-MAD relaxed and DFT didn't. The potential was trained on r²SCAN, and has no notion of charge.", "Each energy has its own size correction, for the strain between the defect and its periodic copies, which the potential finds in a cell of 256 atoms.", "Fixed settings of the search for hops, unless a run says otherwise: BFGS relaxes the defect's forms to 0.015 eV/Å or for 150 steps, whichever comes first. A band starts with 5 to 9 images between its ends, and has springs of 1 eV/Å² and the improved tangent. FIRE moves it to 0.3 eV/Å or for 25 steps, and then, with its top image climbing and looser limits for the others, to 0.04 eV/Å or for 80 steps. A band that passes a resting place is split there. A top image that hasn't settled is then moved on its own, by BFGS. A hop is given up if its ends relax to other places, if over 0.12 eV/Å is left on its top image, or if an atom jumps over 2.2 Å between images. In a larger cell BFGS relaxes each form and saddle to 0.01 eV/Å or for 110 steps, with a saddle kept from moving along its band. Any band still running 120 minutes into the search is stopped, and so is any relaxation at 180 minutes.", "Fixed settings of DFT's correction of a hop: it takes up to 10 quasi-Newton steps, which start from the potential's force constants and move no atom over 0.2 Å. They end once the next is predicted to change the energy by under 0.02 eV, or 0.06 after the last that is allowed, and that change is added. A saddle whose first forces reach 0.15 eV/Å (rms) is also tested by a step off it, if any step is left.", "The remaining notes are on the crystal's structure and ground state.", "r²SCAN puts Cu's and Ag's filled d levels too high, so such a compound's gap is typically 0.8 to 1.5 eV too narrow, and can close."], "caution": "Some of these results are doubtful; see the notes after them.", "values": {"barrier_in_all_three_directions_eV": 5.45, "hops_calculated_in_DFT": [{"between": "form B and form B", "length_Å": 4.71, "direction": "along c", "saddle_above_the_lowest_form_eV": 5.45}], "energy_above_the_lowest_form_eV": {"form A": 0.0, "form C": 0.13, "form B": 0.13}, "neighbours_of_the_moving_ion": {"at_the_limiting_saddle": "1 O at 2.05 Å and 3 Al at 2.33 to 2.49 Å", "nearest_other_atom_there": "O at 2.41 Å"}, "size_correction_in_the_barrier_eV": 0.06, "by_the_learned_potential_alone": {"barrier_in_all_three_directions_eV": 5.16, "energies_along_the_limiting_hop_without_size_correction_eV": [0.18, 0.23, 0.27, 0.12, 0.0, 0.42, 0.84, 3.63, 4.89, 4.68, 5.11, 2.65, 0.84, 0.19], "limiting_hop_bows_by_Å": 2.7}}, "structure": {"cell": {"a": 2.88, "c": 18.39}, "sites": [["Ag", "3a", 0, 0, 0], ["Al", "3b", 0, 0, 0.5], ["O", "6c", 0, 0, 0.1148]], "relaxed_in": "r²SCAN", "starting_structure": "a calculated one from the Materials Cloud three-dimensional crystals database, as copied in the data set Massive Atomic Diversity"}, "ground_state": {"method": "r²SCAN", "program": "dft", "energy_above_hull_meV_per_atom": 0, "magnetic_order": "none"}, "notes_on_the_results": {"notes": ["As the potential relaxes it, without DFT, the interstitial can rest in several forms. Form A is at (0.00, 0.00, 0.29), with 3 O at 2.23 Å and 3 Al at 2.92 Å. Form B, which is 0.11 eV higher, is at (0.33, 0.67, 0.29), with 3 O at 2.25 Å and 1 Al at 2.55 Å. Form C, which is 0.14 eV higher, is a pair of Ag atoms 2.40 Å apart, in place of one on a site of Ag.", "For the lowest interstitial and the other forms, DFT's energy is that of a structure which the potential relaxed and DFT didn't, since DFT's forces on it were already small. The path also needs 1 other kind of hop, with a lower saddle, which this calculation left to the potential. As the potential relaxes it, the path of the 5.45 eV hop bows 2.7 Å, so there may be other ways between its ends, which weren't followed.", "In the potential, and before any correction for the cell's size, the limiting hop has a resting place on the way, 5.11 eV below the saddle.", "On the potential's interstitial and saddle, r²SCAN found forces of 0.08 eV/Å (rms). Relaxing the saddle in r²SCAN moved atoms by up to 0.04 Å. That took 1 step for the saddle.", "No barrier is given for the easiest path, since one candidate hop's saddle wasn't reached or wasn't sought, and the learned potential's rough energy halfway along it leaves open that this hop gives a lower path.", "The potential's own barrier is rough, as any over 3 eV is, since a potential learns few cells that are so squeezed.", "In the supercell the potential has 0.08 eV for the saddle that limits its own easiest path, and on the same structures, with no atom moved, a second potential, PET-OMat, has −0.03 eV.", "The search follows a limited number of forms and hops, and can miss a lower path. Of 40 candidate hops, 28 were followed to a saddle."]}, "run_times": {"this_property": ["The learned potential PET-MAD, relaxations and nudged elastic bands for an interstitial's hops (65 atoms, at least 28 paths, minima and saddles relaxed again with 257 atoms): 79 min on 16 vCPUs (AMD EPYC).", "The learned potential PET-MAD, finite-difference Hessian to precondition DFT's steps, 4 runs (65 atoms): 54 to 80 s each on 4 vCPUs (AMD EPYC), summing to 4.8 min.", "r²SCAN single point, 5 runs (65 atoms, 1 k-point, charged cell): 12 to 17 s each on 4 vCPUs (AMD EPYC), summing to 74 s.", "Together these used 21 vCPU-hours."]}}